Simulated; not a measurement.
{"formula": "Sr2ZrF8", "space_group": "I-42m", "property": "spin–orbit splittings at the band edges", "method": {"name": "r²SCAN with spin–orbit coupling", "program": "dft", "known_error": "In our tests on 11 semiconductors with no atom heavier than tellurium, r²SCAN's split-off energies were typically 5% under the measured ones (in Carrier and Wei, arXiv:cond-mat/0403409), while its gaps are usually too narrow, and its spin splittings have had only one test against measurement (Sakano et al., arXiv:1205.3005)."}, "notes": ["The bands, and so the gap, were made self-consistent with spin–orbit coupling, with no atom moved.", "Coordinates of k are in the reciprocal axes of the conventional cell.", "The remaining notes are on the crystal's structure and ground state.", "The gap of a halide in r²SCAN is typically 25 to 35% too narrow, by our tests."], "structure": {"cell": {"a": 5.42, "c": 11.668}, "sites": [["Sr", "4e", 0, 0, 0.3318], ["Zr", "2a", 0, 0, 0], ["F", "8i", 0.1708, 0.1708, 0.1572], ["F", "8i", 0.2473, 0.2473, 0.4493]], "relaxed_in": "r²SCAN", "starting_structure": "a calculated one, made by putting other elements into a structure from the Materials Project or the Crystallography Open Database and relaxing it with the learned potential PET-OMat"}, "values": {"r²SCAN_gap_without_the_coupling_eV": 7.25, "r²SCAN_gap_with_the_coupling_eV": 7.24, "valence_top_at": "near k = (0.29, 0.29, 0)", "conduction_bottom_at": "zone-boundary point k = (0, 0, 1)", "valence_spin_splitting_meV": 5, "conduction_spin_splitting_meV": 0, "conduction_spin_splitting_coefficient_α_eV_Å": "under 0.05"}, "ground_state": {"method": "r²SCAN", "program": "dft", "energy_above_hull_meV_per_atom": 62, "magnetic_order": "none"}, "notes_on_the_results": {"notes": ["Without the coupling, neither edge is a threefold level that lies clear of the other bands, so no split-off energy is given.", "Spins at the valence edge: the band's two branches lie 4.6 meV apart. The edge is a valley away from the k-points at which time reversal makes them meet, so it has no linear coefficient.", "Spins at the conduction edge: the band's two branches lie within 1 meV of each other. Near the zone-boundary point k = (0, 0, 1) they have no splitting that is linear in k, or one with a coefficient under 0.05 eV Å."]}, "run_times": {"this_property": ["r²SCAN+SOC single point with band energies (11 atoms, 75 k-points, with a search for the band edges over many further k-points): 19 s on 16 vCPUs (AMD EPYC)."]}}